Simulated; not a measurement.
{"formula": "NdNiP", "space_group": "P6_3/mmc", "property": "phonon-limited electrical resistivity", "method": {"name": "Harmonic phonons and their coupling to the electrons by linear response in r²SCAN, without spin–orbit coupling, and then the Boltzmann equation, whose result our own script scales to the converged plasma energy", "program": "our DFT code", "known_error": "In our tests it gave 0.35 to 1.6 times the measured resistivities of 37 compounds, and typically 0.85 times, but no crystal in those tests has 4f moments."}, "notes": ["The mesh of phonons stands for a supercell 12 Å wide. The electrons' smearing of 0.4 eV, with which the phonons were calculated, can hide a weak charge-density wave. For the sums over the Fermi surface, the phonons and their coupling were interpolated onto a much denser mesh.", "The resistivity that is given without an axis is the inverse of the conductivity's mean over directions, the mean free path is a mean too, and the plasma energy a root mean square.", "In our tests on 20 superconductors, λ in r²SCAN was typically 1.5 times the value inferred from experiment.", "The remaining notes are on the crystal's structure and ground state.", "Nd is calculated as trivalent, with its 4f electrons held in the core, so their moment and levels are left out. Its PAW file is pslibrary's, regenerated with an added f projector that was set by agreement with VASP."], "caution": "Some of these results are doubtful; see the notes after them.", "structure": {"cell": {"a": 3.947, "c": 16.257}, "sites": [["Nd", "2a", 0, 0, 0], ["Nd", "2b", 0, 0, 0.25], ["Ni", "4f", "1/3", "2/3", 0.1246], ["P", "4f", "1/3", "2/3", 0.6251]], "relaxed_in": "r²SCAN", "starting_structure": "a calculated one from the Materials Project"}, "values": {"resistivity_300K_microohm_cm": 49, "resistivity_by_axis_300K_microohm_cm": {"a": 38, "c": 110}, "resistivity_rise_300K_percent_per_K": 0.37, "resistivity_77K_microohm_cm": 7.2, "resistivity_of_8nm_wire_along_best_of_three_axes_300K_microohm_cm": 52, "current_weighted_mean_free_path_300K_nm": 3.9, "drude_lifetime_300K_fs": 10, "electronic_thermal_conductivity_by_wiedemann_franz_300K_W_per_m_K": 15, "plasma_energy_eV": 3.1, "plasma_energy_by_axis_eV": {"a": 3.5, "c": 2.1}, "root_mean_square_fermi_speed_1e6_m_per_s": 0.32, "states_of_both_spins_at_fermi_level_per_eV_per_atom": 0.69, "electron_phonon_coupling_lambda": 0.42, "transport_electron_phonon_coupling": 0.45, "phonon_energy_below_which_half_of_the_transport_coupling_lies_meV": 16, "phonon_energy_below_which_half_of_the_resistivity_at_77K_lies_meV": 14}, "ground_state": {"method": "r²SCAN", "program": "our DFT code", "energy_above_hull_meV_per_atom": 10, "magnetic_order_without_4f_moments": "none"}, "notes_on_the_results": {"notes": ["The density of states is averaged over much less than 0.1 eV, and a mean over that range differs from it.", "In μΩ cm, the resistivity is 1207 times the transport coupling, λ_tr, over the square of the plasma energy in eV, times 0.94 for how fully 300 K excites the phonons, and times 0.93 for the rest: the current favours the states that scatter least, and the bands change within kT of the Fermi level. The rise with temperature and the value at 77 K are by Ziman's formula, which at 77 K lay 10 to 80% above the full Boltzmann equation in our tests.", "The wire is a square one along a, the best of three directions at right angles, whose walls scatter every electron diffusely. Wires in other directions may differ: in our two tests on cubic metals, they gave up to 7% more in NiAl, and about twice as much in ReO₃.", "The mean free path isn't scaled to the converged plasma energy, and its convergence with the mesh for the Fermi surface wasn't checked. With an eighth of the points on the mesh for the Fermi surface, the resistivity comes out within 1%, and the wire's differs by under 1%. The full mesh's density of states is within 3% of the converged one. The phonons' own mesh wasn't refined. The phonons were calculated directly at none of the wavevectors that would double the primitive cell, so an instability there could be missed.", "The Fermi level lies on a narrow peak, where the density of states is 25% above its mean over about 0.2 eV either way. The smeared phonons don't feel that peak, and scattering would wash it out, so λ may be too high. The 4f moments of Nd, which would scatter the carriers too, are left out.", "The remaining notes are on the crystal's structure and ground state.", "The crystal lies 10 meV per atom above another structure of this formula, in space group P6_3/mmc too but with its atoms arranged differently."]}, "run_times": {"this_property": ["Our DFT code, r²SCAN single point, 2 runs (12 atoms): 7 s (72 k-points) and 10 s (507 k-points) on 4 vCPUs (AMD EPYC).", "Our DFT code, r²SCAN relaxation (12 atoms, 300 k-points, 4 steps): 6 s on 16 vCPUs (AMD EPYC).", "Our DFT code, r²SCAN DFPT electron–phonon coupling with its ground state, Boltzmann resistivity and Eliashberg equations (12 atoms, 243 k-points, 9-point q-mesh, 4,608-point fine k- and q-mesh): 45 min on 60 vCPUs (Intel Xeon).", "Together these used 45 vCPU-hours."]}}